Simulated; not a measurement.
{"formula": "ErNi3Al9", "space_group": "R32", "property": "orbital make-up of the electronic states", "method": {"name": "r²SCAN, with Löwdin's projections of the states", "program": "our DFT code", "known_error": "In our tests on 61 crystals, our DFT code and VASP agreed within 0.05 eV on a centre and 1 point on a share nine times in ten, but another choice of orbitals often changes a share by 10 to 60% of itself, and typically moves a centre by 0.1 eV, or by 0.3 for an early metal's d and 0.7 for a metal's p."}, "notes": ["Our DFT code projects the states on free atoms' orbitals, made orthogonal by Löwdin's method, and our own script averages over energy, so counts and shares are approximate.", "A shell's centre is the mean energy of the middle 80% of its filled states, over all its element's atoms, and its marks are the means around their 10% and 90% points. Its count includes its share of the bonds, so a formally empty shell has one too.", "Energies are from the Fermi level, and states are counted down to −12 eV, or −17 for Er 5d and Al 3p. A shell may have gaps between its marks, so its centre is a mean and needn't be a level. Weight in a distant band can pull a mark far out, and the centre too.", "Densities of states are of both spins, and are converged to about 5%, except beside narrow peaks and in dips. Those at the Fermi level are averaged over about 0.1 eV, so beside a steep edge they take in its tail.", "The rest of the states lies in shells that aren't named, such as most elements' outer s, or in no orbital, as between the atoms. Most metals' empty p shells aren't projected on, so their neighbours' counts and shares take in part of that weight.", "The d shell of Er is wide enough to take in part of the neighbours' states, so its weight in the filled states and at the Fermi level can be too high.", "The remaining notes are on the crystal's structure and ground state.", "Er is calculated as trivalent, with its 4f electrons held in the core, so their moment and levels are left out. Its PAW file is pslibrary's, regenerated with an added f projector that was set by agreement with VASP."], "structure": {"cell": {"a": 7.23, "c": 27.18}, "sites": [["Er", "6c", 0, 0, 0.1668], ["Ni", "18f", 0, 0.34, 0.5817], ["Al", "6c", 0, 0, 0.0522], ["Al", "6c", 0, 0, 0.2815], ["Al", "6c", 0, 0, 0.3873], ["Al", "9d", 0.3342, 0, 0], ["Al", "9e", 0.2091, 0, 0.5], ["Al", "18f", 0, 0.67, 0.4328]], "relaxed_in": "r²SCAN", "starting_structure": "a measured one from the Crystallography Open Database"}, "values": {"filled_shells": {"Er 5d": {"electrons_per_atom": 2.5, "centre_eV": -2.45, "lower_mark_eV": -6.0, "upper_mark_eV": -0.4}, "Ni 3d": {"electrons_per_atom": 8.9, "centre_eV": -2.6, "lower_mark_eV": -3.7, "upper_mark_eV": -1.5}, "Al 3p": {"electrons_per_atom": 2.2, "centre_eV": -3.62, "lower_mark_eV": -7.7, "upper_mark_eV": -0.9}}, "states_at_the_fermi_level_per_eV_per_atom": 0.17, "mean_states_per_eV_per_atom_in_ranges_from_the_fermi_level": {"−1.5 to 0 eV": 0.46, "−0.3 to 0 eV": 0.21, "0 to 0.3 eV": 0.14, "0 to 1.5 eV": 0.21}, "shares_at_the_fermi_level_percent": {"Al 3p": 49, "Ni 3d": 20, "Er 5d": 18, "the rest": 14}, "states_at_the_fermi_level_per_eV_per_atom_of_its_element": {"Er 5d": 0.39, "Ni 3d": 0.15, "Al 3p": 0.12}}, "ground_state": {"method": "r²SCAN", "program": "our DFT code", "energy_above_hull_meV_per_atom": 0, "magnetic_order_without_4f_moments": "none"}, "notes_on_the_results": {"notes": ["Within 1.5 eV of the Fermi level the density of states, per eV and atom and averaged over about 0.1 eV, is highest (0.76) at −1.30 eV. Within 1.5 eV of the Fermi level it is lowest (0.11) at +0.60 eV."]}, "run_times": {"this_property": ["Our DFT code, r²SCAN single point with density of states (26 atoms, 6×6×6 k-mesh, 11×11×11 k-mesh for the density of states): 2.1 min on 16 vCPUs (AMD EPYC)."]}}